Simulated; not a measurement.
{"formula": "YSb3S6", "space_group": "P2_1/m", "property": "Seebeck coefficient against doping and temperature", "of": {"carriers": "electrons"}, "method": {"name": "Boltzmann equation at a constant relaxation time, on r²SCAN's bands with spin–orbit coupling and without rVV10", "program": "The DFT code and BoltzTraP2 26.3.1", "known_error": "In our only tests with gaps over 1 eV in r²SCAN, on three oxides and TiCoSb, whose gaps reach 2.2 eV, it fell short of all 14 measured coefficients, typically by a third. Our checks add no k-points between the lines that a note describes, so a value can occasionally be off by several times what they show, above all where many bands cross near an edge, as in a supercell."}, "notes": ["Each mass is that of one parabolic band with as many electrons and the same conductivity or Seebeck coefficient. Those are of the electrons alone, and count the undoped crystal's own among them.", "While one sign of carrier conducts, the coefficient depends on how the relaxation time changes with energy, and not on its length. The second set of values has scattering in proportion to the density of states, which in doped crystals missed measurements by more, nearly always falling short, and sometimes had the wrong sign.", "The highest power factor is sought among the dopings of 10¹⁷ to 10²¹ per cm³ that give the coefficient the carriers' own sign, and leave the Fermi level within 0.5 eV of the gap.", "Doping only moves the Fermi level in the static crystal's bands, which is crude at 10²¹ per cm³. Phonon drag and polarons are left out, and whether the crystal can be so doped or so heated isn't calculated.", "The remaining notes are on the crystal's structure and ground state.", "Without spin–orbit coupling, a narrow gap in r²SCAN+rVV10 of a compound of Sb, Te, Hg or Tl can be too wide as well as too narrow."], "caution": "Some of these results are doubtful; see the notes after them.", "values": {"net_doping_per_cm3": [1e+18, 1e+19, 1e+20, 1e+21], "seebeck_coefficient_microvolt_per_K": {"300 K": [-491, -294, -106, -18], "600 K": [-555, -356, -161, -36], "900 K": [-566, -394, -198, -57]}, "seebeck_coefficient_with_scattering_by_density_of_states_microvolt_per_K": {"300 K": [-472, -276, -95, 8], "600 K": [-536, -338, -143, 13], "900 K": [-553, -370, -171, 6]}, "seebeck_coefficient_by_axis_microvolt_per_K": {"best conducting": {"300 K": [-490, -293, -104, -16], "600 K": [-554, -356, -161, -37], "900 K": [-567, -395, -200, -63]}, "second": {"300 K": [-494, -297, -109, -21], "600 K": [-558, -360, -164, -30], "900 K": [-579, -395, -198, -41]}, "third": {"300 K": [-482, -285, -99, -32], "600 K": [-542, -344, -146, -63], "900 K": [-482, -375, -179, -93]}}, "conductivity_over_relaxation_time_1e18_per_ohm_m_s": {"300 K": [0.045, 0.45, 4.2, 21], "600 K": [0.041, 0.4, 3.8, 21], "900 K": [0.038, 0.36, 3.4, 20]}, "conductivity_over_relaxation_time_by_axis_1e18_per_ohm_m_s": {"best conducting": {"300 K": [0.078, 0.78, 7.2, 38], "600 K": [0.07, 0.69, 6.5, 37], "900 K": [0.065, 0.62, 5.9, 37]}, "second": {"300 K": [0.048, 0.48, 4.5, 23], "600 K": [0.044, 0.44, 4.2, 23], "900 K": [0.041, 0.4, 3.8, 21]}, "third": {"300 K": [0.0097, 0.095, 0.83, 1.7], "600 K": [0.008, 0.079, 0.72, 2.2], "900 K": [0.0073, 0.066, 0.6, 2.6]}}, "undoped_seebeck_coefficient_microvolt_per_K": {"600 K": -280, "900 K": -192}, "undoped_seebeck_coefficient_with_scattering_by_density_of_states_microvolt_per_K": {"600 K": -550, "900 K": -364}, "undoped_seebeck_coefficient_by_axis_microvolt_per_K": {"best conducting": {"600 K": -319, "900 K": -192}, "second": {"600 K": -521, "900 K": -398}, "third": {"600 K": 429, "900 K": 302}}, "undoped_conductivity_over_relaxation_time_1e18_per_ohm_m_s": {"600 K": 0.0002, "900 K": 0.0098}, "undoped_conductivity_over_relaxation_time_by_axis_1e18_per_ohm_m_s": {"best conducting": {"600 K": 0.00033, "900 K": 0.017}, "second": {"600 K": 0.00019, "900 K": 0.0089}, "third": {"600 K": 8.1e-05, "900 K": 0.0037}}, "undoped_carriers_of_each_sign_per_cm3": {"600 K": 3200000000000000.0, "900 K": 1.7e+17}, "fermi_level_above_the_conduction_band_bottom_eV": {"300 K": [-0.09, -0.03, 0.06, 0.4], "600 K": [-0.23, -0.1, 0.04, 0.39], "900 K": [-0.38, -0.2, 0.0, 0.36]}, "conductivity_mass_in_electron_masses": {"300 K": [0.62, 0.63, 0.67, 1.4], "600 K": [0.69, 0.7, 0.74, 1.4], "900 K": [0.78, 0.78, 0.82, 1.4]}, "seebeck_mass_in_electron_masses": {"300 K": [0.98, 0.97, 0.83, 0.61], "600 K": [0.8, 0.8, 0.73, 0.6], "900 K": [0.72, 0.71, 0.68, 0.64]}, "highest_power_factor_over_relaxation_time_1e10_W_per_m_K2_s": {"300 K": 5.5, "600 K": 10, "900 K": 14}, "doping_at_that_power_factor_per_cm3": {"300 K": 4e+19, "600 K": 9e+19, "900 K": 1e+20}, "seebeck_coefficient_at_that_power_factor_microvolt_per_K": {"300 K": -169, "600 K": -174, "900 K": -176}, "gap_of_these_bands_eV": 1.08}, "structure": {"cell": {"a": 11.206, "b": 3.812, "c": 11.558, "beta": 98.69}, "sites": [["Y", "2e", 0.1843, 0.25, 0.0234], ["Sb", "2e", 0.3364, 0.25, 0.4092], ["Sb", "2e", 0.5785, 0.25, 0.1653], ["Sb", "2e", 0.9799, 0.25, 0.7054], ["S", "2e", 0.1178, 0.25, 0.4405], ["S", "2e", 0.2724, 0.25, 0.7925], ["S", "2e", 0.6259, 0.25, 0.4471], ["S", "2e", 0.6236, 0.25, 0.9643], ["S", "2e", 0.793, 0.25, 0.7915], ["S", "2e", 0.9573, 0.25, 0.1101]], "relaxed_in": "r²SCAN+rVV10", "starting_structure": "a calculated one from the Alexandria database"}, "ground_state": {"method": "r²SCAN+rVV10", "program": "dft", "energy_above_hull_meV_per_atom": 4, "magnetic_order": "none"}, "notes_on_the_results": {"notes": ["The undoped crystal's own electrons and holes change the coefficient by 10 μV/K or more up to 10¹⁸ per cm³ at 900 K, and the second set's often at heavier doping and lower temperature too. Those values hang on the gap, and on giving electrons and holes the same relaxation time. r²SCAN usually makes a gap too narrow. HSE06 gives these bands a gap of 1.49 eV.", "The bands have a gap of 1.08 eV, against a gap of 1.10 eV without spin–orbit coupling.", "Within 0.3 eV of their bottom, the conduction bands have minima at a point near k = (0.22, 0, 0.11) (2 valleys). Here k is in the reciprocal axes of the conventional cell. Valleys with a barrier of under 15 meV between them count as one. Where two bands cross, the interpolation can make the crossing look like a valley.", "The sums count the calculated bands' states within 1.2 eV of the band edges, with BoltzTraP2's limit on the Fermi function's argument (fd._FD_XMAX) set to 60. For the second set, our script finds the mean squared velocity at each energy in bins of 0.005 meV, on up to eight randomly shifted k-meshes.", "BoltzTraP2 interpolated the bands from 361 k-points that symmetry leaves distinct, and misses further points near the edges by about 1 meV. The crystal's lattice planes lie up to 11.4 Å apart, so each k-point near a band edge was put on a line of 12 across the zone, at right angles to those planes. As a check, the sums were repeated with lines of half as many, and with a Fourier series that is smoother from one line to the next, each time with other random shifts. That changes the given tables of Seebeck coefficients and conductivities by 5% or less, with a coefficient's size taken as at least 86 μV/K and at most 500.", "The undoped values hang on the gap, and the coefficient above all on the assumption that electrons and holes have the same relaxation time. At 600 K they hold only for a perfect crystal, since a real one's defects can outnumber so few carriers. At 300 K so few carriers cross the gap that they aren't given.", "The values without an axis are for grains of all orientations side by side. In so low a symmetry the axes are the conductivity's principal ones, which are found anew at each doping and temperature. It can conduct under 5% as well along the third as it does at best, so the coefficient there is of little use, and a few carriers of the other sign can set it."]}, "run_times": {"this_property": ["r²SCAN single point (20 atoms, 20 k-points): 13 s on 4 vCPUs (AMD EPYC).", "r²SCAN single point (20 atoms, 90 k-points): 14 s on 16 vCPUs (AMD EPYC).", "r²SCAN single point with band energies, 3 runs (20 atoms, 20 k-points): from 9 s (bands at 33 k-points) to 18 s (bands at 71 k-points) on 16 vCPUs (AMD EPYC), summing to 39 s.", "r²SCAN single point with band energies, 2 runs (20 atoms, 20 k-points): 15 s (bands at 11 k-points) and 16 s (bands at 7 k-points) on 4 vCPUs (AMD EPYC).", "r²SCAN+SOC single point with band energies, 3 runs (20 atoms, 20 k-points): from 20 s (bands at 30 k-points) to 59 s (bands at 84 k-points) on 16 vCPUs (AMD EPYC), summing to 2.2 min.", "r²SCAN+SOC single point with band energies (20 atoms, 20 k-points, bands at 192 k-points): 7.8 min on 16 vCPUs (Intel Xeon).", "BoltzTraP2, band interpolation and Boltzmann transport, 3 runs (20 atoms, 15 bands): from 13 s (286 irreducible k-points) to 23 s (361 irreducible k-points) on 4 vCPUs (AMD EPYC), summing to 50 s.", "BoltzTraP2, band interpolation and search for valleys (20 atoms, 15 bands, 175 irreducible k-points): 3 s on 4 vCPUs (AMD EPYC).", "Together these used 3.0 vCPU-hours."]}}